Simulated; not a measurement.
{"formula": "Cs3AmF8", "space_group": "I4/mmm", "property": "relaxed structure and formation energy", "method": {"name": "r²SCAN", "program": "dft", "known_error": "On compounds of Pa to Cm in our tests, with or without rVV10, it missed over 50 measured formation enthalpies by 0.07 to 0.08 eV per atom and 147 volumes by 2.2% on average."}, "notes": ["DFT took every step of the relaxation. No distortion of lower symmetry was looked for, except any that an order of spins or orbitals brings, so the crystal may be unstable against one.", "The values with spin–orbit coupling rest on a further run, with no atom moved and the spins started along c. All the others leave it out. With Pa to Cm we haven't tested the coupling's effect on the formation energy against measurement, and it can differ much between functionals and between programs.", "The hull is built from a list of measured and predicted phases of these elements, in the same method. Most of those were relaxed by a learned potential and then loosely by DFT, which in a few left the potential's cell as it was.", "In our tests the cohesive energies of Th to Cm missed by up to 1 eV per atom.", "The density takes Am's mass number as 243.", "A label such as Cs1 counts that element's sites, in the structure's order.", "The formation energy is relative to bcc Cs, distorted double hcp Am (antiferromagnetic in r²SCAN, unlike the real metal) and F₂ molecules.", "Our list of phases has no other structure of this formula, so none was compared.", "Nearly all the compounds of Am from which the hull is built are copies of like elements' compounds, so a missing competing phase is likelier than usual.", "A partly filled 5f shell has several states in r²SCAN, and a calculation can end in one that is up to 0.1 eV per atom above the lowest, with another gap and another ranking of the magnetic orders. In our tests against measurement, r²SCAN bound trivalent americium too weakly, by about 0.8 eV for each Am atom, and tetravalent by 0.4. So it can make americium divalent where it really isn't.", "The moments on americium are the spins alone, without the orbital moment, which opposes the spin and is usually as large or larger. The real moments on americium, and their order, may be quite different, or they may vanish.", "Americium has no stable isotope, so this crystal is radioactive.", "r²SCAN can choose the wrong magnetic order, or give one to a crystal that really has none."], "caution": "Some of these results are doubtful; see the notes after them.", "structure": {"cell": {"a": 6.411, "c": 12.767}, "sites": [["Cs", "2a", 0, 0, 0], ["Cs", "4d", 0, 0.5, 0.25], ["Am", "2b", 0, 0, 0.5], ["F", "16m", 0.1951, 0.1951, 0.3994]], "relaxed_in": "r²SCAN", "before_relaxation": {"source": "a guess, made by putting other elements into another crystal's structure, with its cell estimated from like compounds, by learned potentials and a fit to DFT's volumes", "space_group": "I4/mmm", "cell": {"a": 6.384, "c": 12.626}, "sites": [["Cs", "2a", 0, 0, 0], ["Cs", "4d", 0, 0.5, 0.25], ["Am", "2b", 0, 0, 0.5], ["F", "16m", 0.1974, 0.1974, 0.4001]]}}, "values": {"formation_energy_eV_per_atom": -3.111, "energy_above_hull_meV_per_atom": 0, "cohesive_energy_eV_per_atom": 4.06, "band_gap_eV": 0.96, "gap_is_direct": false, "least_direct_gap_eV": 0.98, "density_g_per_cm3": 5.02, "volume_Å3_per_atom": 21.87, "magnetic_order": "ferromagnetic", "kind_of_order_is_decided_in_this_method": false, "net_moment_μB_per_formula_unit": 4.0, "formation_energy_with_spin_orbit_eV_per_atom": -3.164, "band_gap_with_spin_orbit_eV": 0.89, "dimensions_of_bonding": 3, "is_polar": false, "nearest_neighbours_Å": {"Am–F": 2.19, "Cs–F": 3.0}, "neighbours": {"Cs1": "8 F at 3.05 Å", "Cs2": "8 F at 3.00 Å", "Am": "8 F at 2.19 Å [AmF₈ cube]", "F": "1 Am at 2.19 Å and 3 Cs (2 at 3.00 and 1 at 3.05 Å)"}, "lowest_mixture_of_other_formulas": [{"formula": "Cs2AmF7", "space_group": "C2/c", "share_of_atoms": 0.833, "formation_energy_eV_per_atom": -3.12, "structure_is_by_analogy": true}, {"formula": "CsF", "space_group": "Fm-3m", "share_of_atoms": 0.167, "formation_energy_eV_per_atom": -2.856, "structure_is_from": "the Materials Project"}], "energy_above_that_mixture_meV_per_atom": -34}, "notes_on_the_results": {"notes": ["The lowest orders that were compared lie within 1 meV per magnetic atom of each other, so in this method the crystal would order only below about 10 K, if at all, unless other pairs of spins couple more strongly.", "The relaxed crystal is itself among the listed phases, one built by analogy with a form of Na₃UF₈.", "The magnetic order is undecided, since the lowest states are too close to rank with confidence.", "The band gap is indirect, from Γ to a point near k = (0.25, 0.25, 0). Both edges of the gap belong to the majority spin. The least direct gap within one spin lies at a point near k = (0.22, 0.22, 0). r²SCAN puts the filled 5f levels of americium too high and the empty ones too low, so the real gap may be much wider than r²SCAN's, as it was by 1.5 to 2 eV in our tests of three dioxides. Here k is in the reciprocal axes of the conventional cell."]}, "run_times": {"relaxation_and_ground_state": ["r²SCAN single point, 7 runs (spin-polarised): from 11 s (12 atoms, 32 k-points) to 52 s (12 atoms, 128 k-points) on 4 vCPUs, summing to 3.3 min.", "r²SCAN single point, 7 runs (spin-polarised): from 13 s to 57 s (both of those: 24 atoms, 32 k-points, light settings) on 16 vCPUs, summing to 3.4 min.", "r²SCAN relaxation (12 atoms, 75 k-points, spin-polarised, 5 steps): 27 s on 16 vCPUs (Intel Xeon).", "r²SCAN single point with band energies, 2 runs (12 atoms, 128 k-points, spin-polarised): 13 s (bands at 20 k-points) and 21 s (bands at 62 k-points) on 16 vCPUs (Intel Xeon).", "r²SCAN single point with band energies (12 atoms, 75 k-points, bands at 14 k-points, spin-polarised): 21 s on 4 vCPUs (Intel Xeon).", "r²SCAN+SOC single point with band energies (12 atoms, 75 k-points, bands at 14 k-points): 65 s on 16 vCPUs (Intel Xeon).", "Together these used 1.7 vCPU-hours."]}}